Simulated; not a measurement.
{"formula": "Sc4SnBiTe2", "space_group": "P2/m", "property": "orbital make-up of the electronic states", "method": {"name": "r²SCAN+rVV10, with Löwdin's projections of the states", "program": "our DFT code", "known_error": "In our tests on 61 crystals, our DFT code and VASP agreed within 0.05 eV on a centre and 1 point on a share nine times in ten, but another choice of orbitals often changes a share by 10 to 60% of itself, and typically moves a centre by 0.1 eV, or by 0.3 for an early metal's d and 0.7 for a metal's p."}, "notes": ["Our DFT code projects the states on free atoms' orbitals, made orthogonal by Löwdin's method, and our own script averages over energy, so counts and shares are approximate.", "A shell's centre is the mean energy of the middle 80% of its filled states, over all its element's atoms, and its marks are the means around their 10% and 90% points. Its count includes its share of the bonds, so a formally empty shell has one too.", "Energies are from the Fermi level, and states are counted down to −17 eV. A shell may have gaps between its marks, so its centre is a mean and needn't be a level. Weight in a distant band can pull a mark far out, and the centre too.", "Densities of states are of both spins, and are converged to about 5%, except beside narrow peaks and in dips. Those at the Fermi level are averaged over about 0.1 eV, so beside a steep edge they take in its tail.", "The rest of the states lies in shells that aren't named, such as most elements' outer s, or in no orbital, as between the atoms. Most metals' empty p shells aren't projected on, so their neighbours' counts and shares take in part of that weight.", "The d shell of Sc is wide enough to take in part of the neighbours' states, so its weight in the filled states and at the Fermi level can be too high.", "These states are calculated without spin–orbit coupling, which would split Bi 6p, Sn 5p and Te 5p."], "values": {"filled_shells": {"Sc 3d": {"electrons_per_atom": 1.8, "centre_eV": -2.55, "lower_mark_eV": -6.6, "upper_mark_eV": -0.6}, "Sn 5s": {"electrons_per_atom": 1.5, "centre_eV": -7.72, "lower_mark_eV": -8.2, "upper_mark_eV": -5.7}, "Sn 5p": {"electrons_per_atom": 3.4, "centre_eV": -2.09, "lower_mark_eV": -4.4, "upper_mark_eV": -1.1}, "Bi 6s": {"electrons_per_atom": 1.7, "centre_eV": -11.52, "lower_mark_eV": -11.7, "upper_mark_eV": -10.5}, "Bi 6p": {"electrons_per_atom": 4.0, "centre_eV": -2.92, "lower_mark_eV": -4.8, "upper_mark_eV": -1.6}, "Te 5s": {"electrons_per_atom": 1.7, "centre_eV": -12.61, "lower_mark_eV": -13.1, "upper_mark_eV": -11.6}, "Te 5p": {"electrons_per_atom": 4.7, "centre_eV": -4.27, "lower_mark_eV": -5.5, "upper_mark_eV": -2.8}}, "states_at_the_fermi_level_per_eV_per_atom": 0.3, "mean_states_per_eV_per_atom_in_ranges_from_the_fermi_level": {"−1.5 to 0 eV": 0.3, "−0.3 to 0 eV": 0.25, "0 to 0.3 eV": 0.46, "0 to 1.5 eV": 1.3}, "shares_at_the_fermi_level_percent": {"Sc 3d": 83, "Te 5p": 4, "Sn 5p": 3, "Bi 6p": 3, "the rest": 7}, "states_at_the_fermi_level_per_eV_per_atom_of_its_element": {"Sc 3d": 0.51, "Sn 5s": 0.002, "Sn 5p": 0.081, "Bi 6s": 0.002, "Bi 6p": 0.064, "Te 5s": 0.002, "Te 5p": 0.048}}, "structure": {"cell": {"a": 7.23, "b": 4.163, "c": 7.242, "beta": 109.29}, "sites": [["Sc", "2m", 0.2456, 0, 0.7583], ["Sc", "2n", 0.2403, 0.5, 0.2389], ["Sn", "1a", 0, 0, 0], ["Bi", "1e", 0.5, 0.5, 0], ["Te", "1f", 0, 0.5, 0.5], ["Te", "1g", 0.5, 0, 0.5]], "relaxed_in": "r²SCAN+rVV10", "starting_structure": "a calculated one from the Alexandria database"}, "ground_state": {"method": "r²SCAN+rVV10", "program": "our DFT code", "energy_above_hull_meV_per_atom": 26, "magnetic_order": "none"}, "notes_on_the_results": {"notes": ["Within 1.5 eV of the Fermi level the density of states, per eV and atom and averaged over about 0.1 eV, is highest (2.96) at the upper end of that range. Within 1.5 eV of the Fermi level it is lowest (0.14) at −0.60 eV."]}, "run_times": {"this_property": ["Our DFT code, r²SCAN+rVV10 single point with density of states (8 atoms, 225 k-points, 1,600-point k-mesh for the density of states): 36 s on 16 vCPUs (AMD EPYC)."]}}